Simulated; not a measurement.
{"formula": "Sc4RhCu2In", "space_group": "R-3m", "property": "plasma frequency and Fermi velocity", "method": {"name": "r²SCAN", "program": "The DFT code and BoltzTraP2 26.3.1", "known_error": "In our tests on 28 metals, its plasma frequencies missed the measured ones by 13% in the median and were mostly too high, most of all in the magnets Fe and FeSn, at 1.7 and 2.6 times the measured."}, "notes": ["BoltzTraP2 interpolated the bands from 396 irreducible k-points. The sums over the Fermi surface are at 300 K, without spin–orbit coupling. The plasma frequency is Drude's, unscreened. All electrons are taken to have one mean free path λ, which isn't calculated. Correlations that make electrons heavier are left out."], "values": {"plasma_frequency_eV": 3.98, "rms_fermi_velocity_1e5_m_per_s": 4.32, "resistivity_times_mean_free_path_1e-16_ohm_m2": 13.9, "lowest_plasma_frequency_eV": 3.68, "highest_plasma_frequency_eV": 4.13, "resistivity_times_mean_free_path_along_best_axis_1e-16_ohm_m2": 13.0, "resistivity_times_mean_free_path_along_worst_axis_1e-16_ohm_m2": 16.3}, "structure": {"cell": {"a": 4.692, "c": 22.988}, "sites": [["Sc", "6c", 0, 0, 0.1157], ["Sc", "6c", 0, 0, 0.3683], ["Rh", "3a", 0, 0, 0], ["Cu", "6c", 0, 0, 0.2436], ["In", "3b", 0, 0, 0.5]], "relaxed_in": "r²SCAN", "starting_structure": "a calculated one from the Alexandria database"}, "ground_state": {"method": "r²SCAN", "program": "dft", "energy_above_hull_meV_per_atom": 32, "magnetic_order": "none"}, "notes_on_the_results": {"notes": ["The plasma frequency is 4.13 eV in the ab plane and 3.68 along c, with a root mean square of 3.98. On their own k-mesh, these sums have 0.59 states per eV and atom at the Fermi level.", "The resistivity times λ is 13.0 × 10⁻¹⁶ Ω m² in the ab plane and 16.3 along c, with a harmonic mean of 13.9."]}, "run_times": {"this_property": ["r²SCAN single point with band energies, 2 runs (8 atoms, 338 k-points): 15 s (bands at 58 k-points) and 22 s (bands at 144 k-points) on 4 vCPUs (AMD EPYC).", "r²SCAN single point with band energies, 3 runs (8 atoms, 338 k-points): from 15 s to 15 s (both of those: bands at 320 k-points) on 16 vCPUs (AMD EPYC), summing to 45 s.", "BoltzTraP2, band interpolation and Boltzmann transport, 3 runs (8 atoms, 4 bands): from 3 s (58 irreducible k-points) to 4 s (396 irreducible k-points) on 4 vCPUs (AMD EPYC), summing to 11 s.", "Together these used 15 vCPU-minutes."]}}